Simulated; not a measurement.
{"formula": "FeZn2Al", "space_group": "I4/mmm", "property": "plasma frequency and Fermi velocity", "method": {"name": "r²SCAN", "program": "The DFT code and BoltzTraP2 26.3.1", "known_error": "In our tests on 28 metals, its plasma frequencies missed the measured ones by 13% in the median and were mostly too high, most of all in the magnets Fe and FeSn, at 1.7 and 2.6 times the measured."}, "notes": ["BoltzTraP2 interpolated the bands from 192 irreducible k-points. The sums over the Fermi surface are at 300 K, without spin–orbit coupling. The plasma frequency is Drude's, unscreened. All electrons are taken to have one mean free path λ, which isn't calculated. Correlations that make electrons heavier are left out.", "These are the figures of the magnetic order that is given, and can change much with that order.", "The remaining notes are on the crystal's structure and ground state.", "r²SCAN puts the magnetic metals Cr, Fe and Co too low in energy beside many of their compounds, so one that has been made can seem unstable, most of all where that element is among its competing phases.", "r²SCAN can give a metal moments that are too large, or that the real one lacks, and can choose the wrong order."], "values": {"plasma_frequency_eV": 3.27, "rms_fermi_velocity_1e5_m_per_s": 4.61, "resistivity_times_mean_free_path_1e-16_ohm_m2": 23.4, "lowest_plasma_frequency_eV": 3.09, "highest_plasma_frequency_eV": 3.36, "resistivity_times_mean_free_path_along_best_axis_1e-16_ohm_m2": 21.5, "resistivity_times_mean_free_path_along_worst_axis_1e-16_ohm_m2": 24.5}, "structure": {"cell": {"a": 3.64, "c": 7.907}, "sites": [["Fe", "2a", 0, 0, 0], ["Zn", "4d", 0, 0.5, 0.25], ["Al", "2b", 0, 0, 0.5]], "relaxed_in": "r²SCAN", "starting_structure": "a calculated one from the Alexandria database"}, "ground_state": {"method": "r²SCAN", "program": "dft", "energy_above_hull_meV_per_atom": 40, "magnetic_order": "antiferromagnetic"}, "notes_on_the_results": {"notes": ["The plasma frequency is 3.36 eV in the ab plane and 3.09 along c, with a root mean square of 3.27. On their own k-mesh, these sums have 0.25 states per eV and atom at the Fermi level.", "The resistivity times λ is 24.5 × 10⁻¹⁶ Ω m² in the ab plane and 21.5 along c, with a harmonic mean of 23.4."]}, "run_times": {"this_property": ["r²SCAN single point with band energies, 3 runs (8 atoms, 800 k-points, spin-polarised): from 6 s (bands at 75 k-points) to 11 s (bands at 320 k-points) on 16 vCPUs (AMD EPYC), summing to 26 s.", "BoltzTraP2, band interpolation and Boltzmann transport, 2 runs (8 atoms, 6 bands): 6 s (75 irreducible k-points) and 7 s (192 irreducible k-points) on 4 vCPUs (AMD EPYC).", "Together these used 7.8 vCPU-minutes."]}}